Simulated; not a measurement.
{"formula": "Y5Ga2Sn", "space_group": "I4/mcm", "property": "magnetic ordering temperature, exchange couplings and magnons", "method": {"name": "r²SCAN linear response, with a classical Monte Carlo", "program": "The DFT code and UppASD 6.0.2"}, "notes": ["The spins are turned slightly, with all the electrons free to relax, and the energy is mapped on E = −Σ J e·e over pairs of unit vectors, so a positive J favours parallel spins.", "The response is on a k-mesh of 245 points, with 172 empty bands and a smearing of 0.1 eV.", "The model leaves out anisotropy, which can hold a collinear order against a small gain.", "The Curie–Weiss temperature is much rougher than an ordering temperature, and can have the wrong sign where couplings compete.", "A coupling's neighbours are the number of such pairs that an atom of its first site has, on average.", "An element's sites are numbered as they come in the structure.", "The values leave out spin–orbit coupling."], "caution": "Some of these results are doubtful; see the notes after them.", "values": {"curie_temperature_K": null, "mean_field_temperature_K": null, "curie_weiss_temperature_K": 24, "model_keeps_the_order": false, "magnon_bandwidth_meV": null, "mean_spins_with_what_they_induce_μB": {"Y1": 0.2, "Y2": 0.13}, "chief_couplings": [{"pair": "Y2–Y2", "distance_Å": 3.54, "neighbours": 1, "J_meV": 0.45}, {"pair": "Y2–Y2", "distance_Å": 3.63, "neighbours": 1, "J_meV": 0.73}, {"pair": "Y2–Y2", "distance_Å": 3.92, "neighbours": 2, "J_meV": 0.0}, {"pair": "Y2–Y2", "distance_Å": 3.94, "neighbours": 1, "J_meV": 0.66}, {"pair": "Y2–Y2", "distance_Å": 4.17, "neighbours": 4, "J_meV": 0.18}, {"pair": "Y2–Y2", "distance_Å": 5.36, "neighbours": 1, "J_meV": 0.68}, {"pair": "Y1–Y2", "distance_Å": 3.54, "neighbours": 8, "J_meV": 0.86}, {"pair": "Y1–Y2", "distance_Å": 5.72, "neighbours": 8, "J_meV": 0.22}]}, "structure": {"cell": {"a": 7.867, "c": 13.812}, "sites": [["Y", "4c", 0, 0, 0], ["Y", "16l", 0.163, 0.663, 0.1428], ["Ga", "8h", 0.3701, 0.8701, 0], ["Sn", "4a", 0, 0, 0.25]], "relaxed_in": "r²SCAN", "starting_structure": "a calculated one from the Open Quantum Materials Database"}, "ground_state": {"method": "r²SCAN", "program": "dft", "energy_above_hull_meV_per_atom": 0, "magnetic_order": "ferromagnetic", "kind_of_order_is_decided_in_this_method": false}, "notes_on_the_results": {"notes": ["No d or f shell in it has a moment of over 0.25 μB, so the model takes the atoms with the largest moments for its spins. Such moments needn't act as rigid spins, so its temperatures may be far off.", "In this calculation it is a metal.", "All of one atom's couplings add up to: Y1 +10.00, Y2 +4.68 meV. The model fades them out between 7 and 14 Å, and each sum is of the faded ones, though the chief couplings are given whole.", "Cooled in UppASD, the model ends in another collinear order, 1.2 meV per spin below this order. That gain is 29.0% of the cooled state's energy. In that state the Y2–Y2 pairs at 6.30 Å that are parallel in this order have a mean cosine of −1.00, and the Y2–Y2 pairs at 7.37 Å that are parallel in this order have a mean cosine of −1.00.", "In a classical Monte Carlo (UppASD) the cooled state orders at 27 K, against 32 K in mean field. Since that state isn't the collinear order that was calculated, neither of its temperatures is given as a value. Couplings from small turns may not hold so far from the calculated order, so they suggest only that turning some spins would lower it. Moments this small change their size as they turn, which the model leaves out, so the temperatures may be wrong by a factor of two or more.", "The remaining notes are on the crystal's structure and ground state.", "The magnetic order is undecided, since the lowest states are too close to rank with confidence. DFT often gives a metal weak moments that the real one lacks, so this one's may not be real."]}, "run_times": {"this_property": ["r²SCAN single point (16 atoms, 32 k-points, spin-polarised, light settings): 16 s on 4 vCPUs (AMD EPYC).", "r²SCAN single point with exchange couplings (16 atoms, 245 k-points, spin-polarised): 65 min on 16 vCPUs (AMD EPYC).", "UppASD, classical Heisenberg Monte Carlo temperature scan with the model's ground state (10 spins and 1,280 couplings per cell, supercells of some thousands of spins): 62 s on 16 vCPUs (AMD EPYC).", "Together these used 18 vCPU-hours."]}}